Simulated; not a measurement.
{"formula": "CePd2Si", "space_group": "Pnma", "property": "magnetic moments under pressure", "method": {"name": "r²SCAN, from cells of slightly less and more volume with the shape and atoms relaxed, at 0 K", "program": "dft", "known_error": "In our tests of r²SCAN on three strongly magnetic metals, the net moment's fall with pressure was within 12% of the measured one in two of them, but three times too small in YFe₂, and in 29 crystals whose d ln m/d ln V was 1 or more, another meta-GGA found no magnetic order in half, and typically differed by a factor of two in the rest."}, "notes": ["The remaining notes are on the crystal's structure and ground state.", "r²SCAN leaves the 4f electron of trivalent Ce at the Fermi level, which can make an insulator a metal. A partly filled 4f shell has several states in r²SCAN, and a calculation can end in one that is up to 0.1 eV per atom above the lowest.", "r²SCAN can give a metal moments that are too large, or that the real one lacks, and can choose the wrong order."], "caution": "Some of these results are doubtful; see the notes after them.", "values": {"log_moment_slope_with_log_volume": 0.92, "hydrostatic_bulk_modulus_GPa": 111}, "structure": {"cell": {"a": 7.673, "b": 6.84, "c": 5.704}, "sites": [["Ce", "4c", 0.0358, 0.25, 0.1506], ["Pd", "8d", 0.1718, 0.0511, 0.593], ["Si", "4c", 0.3736, 0.25, 0.8461]], "relaxed_in": "r²SCAN", "starting_structure": "a calculated one from the Materials Project"}, "ground_state": {"method": "r²SCAN", "program": "dft", "energy_above_hull_meV_per_atom": 0, "magnetic_order": "antiferromagnetic", "kind_of_order_is_decided_in_this_method": false}, "notes_on_the_results": {"notes": ["With 2% less and more volume (steps of 0.02 in ln V), and the shape and atoms relaxed, in the same magnetic order, the pressure changes by +2.31 and −2.11 GPa, which is a bulk modulus of 111 GPa. Each 1% of volume changes a by 0.33%, b by 0.22% and c by 0.45%.", "The integral of the spin density's size, which is 0.26 μB per atom, changes by −1.91% when squeezed and by +1.79% when stretched, so d ln m/d ln V is 0.92.", "Its elastic constants didn't settle whether the structure is mechanically stable, and these results are for it with its symmetry kept.", "The remaining notes are on the crystal's structure and ground state.", "The magnetic order is undecided, since the lowest states are too close to rank with confidence."]}, "run_times": {"this_property": ["r²SCAN relaxation in a fixed cell, with its SCF unconverged, 9 runs (32 atoms, 168 k-points, spin-polarised): 9.0 to 11 min each on 16 vCPUs (AMD EPYC), summing to 91 min.", "r²SCAN relaxation in a fixed cell, 9 runs (32 atoms, 168 k-points, spin-polarised): from 44 min (3 steps) to 1.7 h (6 steps) on 32 vCPUs (AMD EPYC), summing to 11 h.", "Together these used 383 vCPU-hours."]}}